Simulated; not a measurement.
{"material": "amorphous SiO₂/largely crystalline HfO₂ with an oxide layer of 75% Ba and 25% Sc", "family": "dipole layers between amorphous silica and largely crystalline hafnia", "design": {"dopant": "Ba", "codopant": "Sc", "share": 25}, "added_cations_1e14_per_cm2": {"Ba": 5.44, "Sc": 1.81}, "method": "Learned potentials made this structure. NEP89 quenched the two films, and PET-MAD relaxed them, and then, with every mass set to 25 u, melted the middle of the stack at 5000 K, held it at 3200 K for 4.5 ps, cooled it to 1400 K in 9 ps and then to 100 K, and relaxed it. r²SCAN at 500 eV (PAW, Γ point, dipole correction) then relaxed it for up to 12 steps, towards 0.12 eV/Å. Atoms tagged 0 stayed where the potentials put them, and those tagged 2 moved as one body. The undoped stacks' and crystalline oxides' values were calculated beforehand in the DFT code, with the same PAW files. A threshold shift is the vacuum step of a blank, which is the same stack with a layer of HfO₂, less this stack's.", "check_against_measurements": "This method missed its check: for six elements, differences between mean shifts were 0.32 V off, where 0.25 was allowed and predicting no change gives 0.44. That supports a large change's direction, and not its size. The other quantities are unchecked. No measured shift was compared for Ba. Measured with Sc alone, in other stacks: −0.05 V for a whole film of its oxide, with fixed charge taken out (Adachi et al., ECS Transactions 11(4), 157, 2007).", "limits": "There is no silicon channel, gate metal or fixed charge, and the layer was put at the interface by hand. The potentials have no explicit long-range electrostatics. PET-MAD's energies favour large dipoles more than r²SCAN's do, so it probably exaggerates differences between layers. The slab's free faces can set its gap. The melt's height is fixed by an assumed volume for each oxide, which the added thickness mostly repeats.", "note": "This is one small glass. Its step scatters from glass to glass by 0.6 to 1.2 V, depending on the layer, so only the mean of many is a prediction. A state's shares are as the DFT code divides it among the atoms, and another division would give other shares.", "zero_of_the_shifts": "The blank only adds HfO₂ to HfO₂, which should shift nothing, yet its vacuum step lies 0.26 ± 0.05 V from that of the stack with no layer, for an unknown cause. So the zero of these shifts is unsure by about that much, and those from the blank were mostly more negative than the measured ones.", "threshold_shift_of_all_cells_V": {"mean": -1.13, "standard_error": 0.088, "cells": 126, "mean_from_the_stack_with_no_layer": -0.873}, "r2SCAN": {"vacuum_step_hafnia_less_silica_eV": 0.247, "slab_gap_eV": 3.806, "highest_filled_state_shares": {"O": 0.94, "Si": 0.02, "Hf": 0.02, "Ba": 0.01, "Sc": 0.01}, "lowest_empty_state_shares": {"O": 0.71, "Si": 0.24, "Hf": 0.0, "Ba": 0.05, "Sc": 0.0}, "threshold_shift_V": -1.198, "largest_force_left_eV_per_angstrom": 0.098, "dopants": {"Ba": {"effective_coordination_number": 5.49, "oxygen_bond_angstrom": 2.69, "share_of_its_oxygens_on_Si": 0.78, "share_of_its_oxygens_on_Hf": 0.3}, "Sc": {"effective_coordination_number": 5.39, "oxygen_bond_angstrom": 2.108, "share_of_its_oxygens_on_Si": 0.67, "share_of_its_oxygens_on_Hf": 0.5}}, "Si_O_Si_bridges": 40, "oxygens_on_one_Si": 16, "O_O_bonds": 0}, "structure_from_the_learned_potentials": {"cell_angstrom": [10.5, 10.5, 29.0], "elements": "O O O O Si O O Si O O O Si O O Si O O Si O O O O O O O O O O Si O Si O Si O O Si O Si O O O O Si O Si O O Si O O Si Si Si O O Si O O O O O Si Si O Si Si O Si Si Si O O O O O O O O O O Hf Hf Hf Hf Hf O Hf O O Hf Hf O O O O O O O O Hf O O O Hf Hf O Hf O O Hf Hf O Hf O O Hf O O O O O O Hf O O Hf Hf Hf O O Hf Hf Hf O Hf O O O O O O O O O Ba O Ba O Sc O O O O Ba Ba Ba O O Ba Sc O", "tags": "01000010101100001000110010110110011101110110101010101000111111100011011021212121222121112212122222112212122111122221211112211211211122221111122111111111111111111", "positions_angstrom": [[1.927, 1.31, 7.574], [7.194, 6.874, 12.23], [3.949, 4.829, 5.803], [0.362, 1.265, 5.453], [1.901, 1.433, 5.941], [4.692, 8.739, 5.319], [9.036, 3.776, 16.231], [2.369, 4.428, 5.933], [10.372, 3.567, 11.733], [0.579, 6.617, 7.377], [0.362, 8.766, 12.412], [4.463, 6.279, 16.785], [9.398, 4.539, 7.154], [5.057, 4.369, 8.004], [8.849, 8.543, 5.998], [2.846, 0.21, 5.427], [1.358, 1.322, 11.997], [0.757, 1.27, 8.69], [10.086, 7.746, 5.277], [2.122, 8.178, 5.798], [5.811, 0.808, 11.825], [0.294, 6.192, 11.843], [7.41, 8.107, 5.366], [7.438, 3.297, 8.379], [5.462, 2.685, 9.995], [5.612, 6.641, 6.612], [4.483, 8.18, 9.707], [2.024, 7.584, 10.503], [5.364, 5.053, 6.573], [0.274, 5.065, 9.495], [1.271, 2.826, 11.304], [6.166, 9.104, 7.437], [8.04, 3.655, 6.902], [2.494, 3.793, 11.581], [8.534, 5.128, 10.823], [8.683, 8.41, 9.194], [9.86, 1.13, 7.886], [8.019, 2.841, 15.237], [3.424, 1.308, 10.468], [0.926, 2.54, 9.684], [2.357, 2.89, 5.379], [8.346, 9.84, 9.718], [7.341, 6.213, 10.755], [6.804, 4.389, 6.092], [10.104, 5.0, 11.021], [1.598, 4.3, 7.388], [3.043, 9.617, 11.643], [5.981, 8.136, 6.129], [7.265, 4.08, 14.468], [1.528, 5.65, 5.178], [5.066, 1.148, 10.486], [9.491, 1.085, 6.299], [6.135, 3.854, 9.183], [8.904, 10.156, 5.847], [3.611, 9.394, 7.625], [0.962, 7.053, 5.859], [2.328, 9.556, 16.143], [10.007, 7.8, 9.956], [7.502, 7.285, 9.582], [1.193, 0.029, 9.72], [6.143, 5.148, 10.235], [7.511, 7.513, 13.787], [3.478, 8.148, 11.047], [8.875, 8.168, 7.573], [4.966, 9.235, 8.516], [0.256, 5.11, 7.892], [4.067, 7.167, 12.141], [0.507, 7.733, 11.228], [3.306, 9.262, 6.025], [2.225, 0.354, 10.964], [5.339, 0.117, 9.252], [8.444, 2.309, 6.079], [2.453, 6.486, 23.76], [2.392, 0.117, 20.135], [2.449, 1.237, 23.763], [5.932, 7.898, 19.864], [5.951, 8.926, 23.818], [5.81, 2.577, 19.965], [4.198, 1.276, 21.808], [6.93, 1.908, 15.973], [9.451, 5.115, 22.288], [4.201, 2.529, 23.393], [0.702, 7.778, 23.39], [9.468, 4.114, 18.333], [7.7, 7.779, 23.39], [8.143, 5.686, 17.902], [0.7, 6.803, 19.62], [9.458, 0.133, 20.118], [7.7, 1.279, 21.808], [0.701, 2.528, 23.391], [0.676, 1.502, 19.73], [2.452, 8.926, 23.822], [3.578, 6.386, 15.474], [0.702, 4.0, 22.002], [0.697, 1.277, 21.806], [2.451, 3.678, 23.82], [9.45, 6.483, 23.76], [7.698, 6.528, 21.806], [7.578, 3.16, 18.357], [2.305, 9.448, 18.125], [5.949, 6.485, 23.76], [9.451, 3.674, 23.814], [0.602, 8.14, 17.996], [2.453, 10.365, 22.294], [9.441, 9.409, 18.363], [5.951, 1.236, 23.763], [5.951, 5.115, 22.289], [0.788, 2.863, 18.001], [0.732, 5.371, 18.187], [7.8, 6.808, 19.601], [4.135, 1.375, 19.696], [7.7, 9.252, 22.002], [5.951, 10.365, 22.293], [9.452, 8.923, 23.814], [5.952, 3.677, 23.817], [7.653, 1.57, 19.707], [4.199, 6.526, 21.803], [8.772, 6.786, 14.541], [9.491, 9.789, 16.302], [2.395, 2.645, 20.067], [5.913, 5.336, 19.944], [4.201, 3.999, 22.003], [4.2, 7.777, 23.39], [5.973, 0.114, 20.112], [3.794, 5.473, 18.102], [7.701, 2.529, 23.391], [6.032, 9.396, 18.297], [5.783, 3.965, 18.454], [4.201, 9.25, 22.004], [2.436, 5.393, 20.205], [2.336, 4.049, 18.658], [4.247, 6.82, 19.712], [9.452, 10.364, 22.291], [0.705, 9.251, 22.004], [2.451, 5.114, 22.29], [7.7, 4.001, 22.001], [4.041, 2.898, 18.142], [4.155, 10.41, 18.267], [5.753, 5.238, 16.686], [2.572, 7.899, 19.551], [9.48, 2.655, 19.821], [9.451, 1.232, 23.763], [0.7, 6.526, 21.806], [9.437, 5.367, 20.108], [4.466, 8.996, 14.568], [4.687, 7.676, 17.632], [4.883, 5.057, 13.518], [7.554, 9.129, 13.83], [7.674, 5.575, 15.817], [6.286, 6.888, 14.67], [6.078, 9.652, 16.31], [8.915, 1.685, 14.479], [0.718, 0.229, 18.163], [8.411, 0.331, 11.971], [0.552, 7.857, 15.063], [3.13, 5.253, 9.769], [7.714, 0.279, 18.15], [7.758, 8.24, 18.133], [0.663, 1.271, 15.755], [7.705, 0.043, 15.716], [9.491, 7.914, 19.92]]}, "structure_after_r2SCAN": {"cell_angstrom": [10.5, 10.5, 29.0], "elements": "O O O O Si O O Si O O O Si O O Si O O Si O O O O O O O O O O Si O Si O Si O O Si O Si O O O O Si O Si O O Si O O Si Si Si O O Si O O O O O Si Si O Si Si O Si Si Si O O O O O O O O O O Hf Hf Hf Hf Hf O Hf O O Hf Hf O O O O O O O O Hf O O O Hf Hf O Hf O O Hf Hf O Hf O O Hf O O O O O O Hf O O Hf Hf Hf O O Hf Hf Hf O Hf O O O O O O O O O Ba O Ba O Sc O O O O Ba Ba Ba O O Ba Sc O", "tags": "01000010101100001000110010110110011101110110101010101000111111100011011021212121222121112212122222112212122111122221211112211211211122221111122111111111111111111", "positions_angstrom": [[1.927, 1.31, 7.574], [6.986, 6.948, 11.94], [3.949, 4.829, 5.803], [0.362, 1.265, 5.453], [1.901, 1.433, 5.941], [4.692, 8.739, 5.319], [8.571, 3.535, 15.74], [2.369, 4.428, 5.933], [10.398, 3.571, 11.76], [0.579, 6.617, 7.377], [0.439, 8.806, 12.237], [3.965, 5.863, 16.238], [9.398, 4.539, 7.154], [5.057, 4.369, 8.004], [8.849, 8.543, 5.998], [2.846, 0.21, 5.427], [1.29, 1.229, 11.995], [0.757, 1.27, 8.69], [10.086, 7.746, 5.277], [2.122, 8.178, 5.798], [5.574, 0.908, 11.843], [0.316, 6.199, 11.799], [7.41, 8.107, 5.366], [7.438, 3.297, 8.379], [5.274, 2.618, 9.847], [5.612, 6.641, 6.612], [4.481, 8.099, 9.604], [1.902, 7.585, 10.219], [5.364, 5.053, 6.573], [0.245, 5.034, 9.491], [1.242, 2.747, 11.319], [6.166, 9.104, 7.437], [8.04, 3.655, 6.902], [2.504, 3.659, 11.607], [8.514, 5.082, 10.883], [8.515, 8.257, 9.147], [9.86, 1.13, 7.886], [7.601, 2.616, 14.726], [3.252, 1.223, 10.386], [0.892, 2.521, 9.698], [2.357, 2.89, 5.379], [7.993, 9.631, 9.641], [7.268, 6.084, 10.641], [6.804, 4.389, 6.092], [10.088, 4.984, 11.025], [1.598, 4.3, 7.388], [3.015, 9.491, 11.503], [5.981, 8.136, 6.129], [6.966, 3.869, 13.881], [1.528, 5.65, 5.178], [4.885, 1.138, 10.462], [9.491, 1.085, 6.299], [6.087, 3.766, 9.15], [8.904, 10.156, 5.847], [3.611, 9.394, 7.625], [0.962, 7.053, 5.859], [1.851, 9.119, 15.685], [9.828, 7.726, 9.964], [7.453, 6.982, 9.322], [1.072, -0.021, 9.681], [6.1, 4.975, 10.254], [7.133, 7.405, 13.541], [3.37, 8.029, 10.835], [8.875, 8.168, 7.573], [4.966, 9.235, 8.516], [0.256, 5.11, 7.892], [3.831, 6.895, 11.83], [0.47, 7.721, 11.096], [3.306, 9.262, 6.025], [2.101, 0.226, 10.942], [5.284, 0.091, 9.288], [8.444, 2.309, 6.079], [1.926, 6.023, 23.182], [1.866, -0.328, 19.574], [1.922, 0.774, 23.185], [5.405, 7.466, 19.342], [5.424, 8.463, 23.24], [5.295, 2.146, 19.363], [3.671, 0.813, 21.23], [6.422, 1.757, 15.418], [8.925, 4.652, 21.71], [3.674, 2.066, 22.815], [0.175, 7.315, 22.812], [8.968, 3.699, 17.819], [7.173, 7.316, 22.812], [7.574, 5.271, 17.411], [0.186, 6.357, 19.062], [8.928, -0.295, 19.544], [7.173, 0.816, 21.23], [0.174, 2.065, 22.813], [0.155, 1.078, 19.17], [1.925, 8.463, 23.244], [3.054, 6.006, 14.946], [0.176, 3.537, 21.424], [0.17, 0.814, 21.228], [1.925, 3.214, 23.242], [8.923, 6.02, 23.182], [7.172, 6.065, 21.228], [7.106, 2.732, 17.822], [1.792, 9.023, 17.672], [5.422, 6.022, 23.182], [8.924, 3.211, 23.236], [0.102, 7.712, 17.45], [1.927, 9.902, 21.716], [8.934, 8.993, 17.787], [5.424, 0.773, 23.185], [5.424, 4.652, 21.711], [0.259, 2.438, 17.451], [0.228, 4.962, 17.6], [7.274, 6.413, 19.07], [3.622, 0.963, 19.127], [7.174, 8.788, 21.424], [5.424, 9.902, 21.715], [8.925, 8.46, 23.236], [5.425, 3.214, 23.239], [7.16, 1.149, 19.156], [3.672, 6.063, 21.225], [8.378, 6.627, 14.25], [8.983, 9.448, 15.793], [1.893, 2.201, 19.486], [5.374, 4.882, 19.349], [3.674, 3.536, 21.425], [3.674, 7.314, 22.812], [5.476, -0.314, 19.547], [3.272, 5.053, 17.514], [7.175, 2.066, 22.813], [5.522, 8.987, 17.777], [5.306, 3.514, 17.848], [3.674, 8.786, 21.426], [1.916, 4.931, 19.624], [1.827, 3.606, 18.078], [3.75, 6.359, 19.158], [8.926, 9.901, 21.713], [0.178, 8.788, 21.426], [1.925, 4.651, 21.712], [7.174, 3.538, 21.423], [3.535, 2.473, 17.546], [3.635, 9.98, 17.746], [5.23, 4.807, 16.054], [2.068, 7.439, 19.01], [8.978, 2.234, 19.298], [8.925, 0.769, 23.185], [0.173, 6.062, 21.228], [8.937, 4.941, 19.548], [3.96, 8.621, 14.199], [4.24, 7.246, 17.071], [4.566, 4.584, 13.234], [7.124, 9.01, 13.57], [7.238, 5.315, 15.367], [5.889, 6.673, 14.296], [5.544, 9.405, 15.84], [8.522, 1.439, 14.069], [0.215, -0.2, 17.622], [8.061, 0.2, 11.818], [0.302, 7.244, 14.775], [3.105, 5.142, 9.768], [7.215, -0.101, 17.574], [7.231, 7.837, 17.583], [0.258, 0.747, 15.196], [7.184, -0.168, 15.339], [8.982, 7.479, 19.35]]}, "run_times": ["melt and quench of 2 cells with the learned potential PET-MAD, 64 runs (161 atoms): 2,143 to 4,355 s each on 4 vCPUs (AMD EPYC, Intel Xeon).", "r²SCAN relaxation, 127 runs (161 atoms): 105 to 1,159 s each on 16 vCPUs (AMD EPYC, Intel Xeon).", "HSE06 single point, 4 runs (161 atoms): 403 to 1,160 s each on 16 vCPUs (AMD EPYC, Intel Xeon)."]}